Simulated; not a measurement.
{"formula": "GeAsS", "space_group": "Pnna", "property": "large polarons", "method": {"name": "r²SCAN+rVV10, by Fröhlich's model and Feynman's solution of it, from the band masses, the Born charges and the vibrations at Γ, with the response to a field in r²SCAN", "program": "dft", "known_error": "In our tests on six simple semiconductors and halides, the electrons' coupling lay within 20% of the value that follows from measurements in five (listed by Devreese, arXiv:cond-mat/0004497) and was half of it in CuCl (whose measured phonon we took from memory), and holes, edges of d or f bands and compounds of Pb, Bi or Po weren't tested."}, "notes": ["Spin–orbit coupling is left out. Where an edge is made of the levels of As, other than s levels, it can change that carrier's mass severalfold, and the other values change with the mass.", "Masses are in electron masses, at the polar phonons' energy from each band edge, and α is the Fröhlich coupling. The model leaves out short-range forces, which can trap a carrier whatever its α.", "Here k is in the reciprocal vectors of the cell that is given.", "The remaining notes are on the crystal's structure and ground state.", "The gap in r²SCAN+rVV10 is typically 20 to 30% too narrow, by our tests."], "structure": {"cell": {"a": 4.981, "b": 10.004, "c": 11.635}, "sites": [["Ge", "4c", 0.25, 0, 0.2373], ["Ge", "4d", 0.6909, 0.25, 0.25], ["As", "8e", 0.0814, 0.5897, 0.8751], ["S", "8e", 0.0743, 0.651, 0.3811]], "relaxed_in": "r²SCAN+rVV10", "starting_structure": "a guess, made by putting other elements into another crystal's structure, and relaxing or resizing it with learned potentials"}, "values": {"electron_frohlich_coupling": 0.474, "electron_polaron_binding_meV": 12, "electron_polaron_mass_m_e": 0.51, "hole_frohlich_coupling": 0.578, "hole_polaron_binding_meV": 14, "hole_polaron_mass_m_e": 0.73, "mean_longitudinal_polar_phonon_meV": 24}, "ground_state": {"method": "r²SCAN+rVV10", "program": "dft", "energy_above_hull_meV_per_atom": 0, "magnetic_order": "none"}, "notes_on_the_results": {"notes": ["ε∞ is 7.81 and ε₀ is 10.2, and 1/ε∞ − 1/ε₀, as a mean over directions, is 0.0279. The longitudinal polar modes that screen most lie between 10 and 49 meV. One mean stands for them only roughly.", "Electrons, at a point near k = (0.26, 0.35, 0.5): the conductivity mass is 0.47, and α uses ⟨√m⟩² = 0.46. Summed over the polar modes, α is 0.47, and with a mean phonon of 24 meV the length √(ħ/2mω) is 18.4 Å. The polaron is bound by 11.6 meV, and its mass is 0.51. Another valley at a point near k = (0.13, 0, 0), 0.06 eV further from the gap, is left out.", "Holes, at a point near k = (0.36, 0, 0): the conductivity mass is 0.66, and α uses ⟨√m⟩² = 0.69. Summed over the polar modes, α is 0.58, and with a mean phonon of 24 meV the length √(ħ/2mω) is 15.1 Å. The polaron is bound by 14.2 meV, and its mass is 0.73. Another valley at a point near k = (0, 0, 0.49), 0.06 eV further from the gap, is left out.", "Each band within 0.12 eV of an edge is calculated out to 0.4 Å⁻¹ from it, and interpolated smoothly between the calculated directions. The conductivity mass is from the carriers' mean squared speed in those bands, by Boltzmann's weights. Their kT is set to two fifths of the phonons' energy, so that a parabolic band's current would be carried at that energy.", "For the coupling and the range of masses, a band is taken as a parabola in each direction, which understates α and the polaron's mass where it flattens further out. Where it doesn't reach the phonons' energy, the parabola is fitted where it comes nearest to that, and is rough. In the coupling, a split-off band counts by its Boltzmann factor at 300 K, or is left out if it's over 0.04 eV away and flat in some direction. A polaron's mass is the conductivity mass times the factor that Feynman's whole solution gives for the ellipsoid that best fits its band."]}, "run_times": {"this_property": ["r²SCAN+rVV10 finite-difference Γ-point phonons with their ground state (24 atoms, 36 k-points): 3.5 min on 16 vCPUs (AMD EPYC).", "r²SCAN DFPT permittivity and Born charges with their ground state (24 atoms, 36 k-points, further k-points of its own for the field's response): 81 s on 16 vCPUs (AMD EPYC).", "r²SCAN+rVV10 single point with band energies, 7 runs (24 atoms, 16 k-points): from 5 s (bands at 10 k-points) to 42 s (bands at 197 k-points) on 16 vCPUs (AMD EPYC), summing to 2.0 min.", "r²SCAN+rVV10 single point with band energies, 2 runs (24 atoms, 16 k-points, bands at 1 k-point): 12 to 16 s each on 4 vCPUs (AMD EPYC).", "Together these used 1.8 vCPU-hours."]}}